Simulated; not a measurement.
{"formula": "SnNb2O6", "space_group": "C2/c", "property": "surface energy and band edges", "of": {"face": "(1 1 0)", "termination": "O, with Sn at 0.25 Å, half a plane of O at 1.35 Å, Nb at 1.65 Å, 2 O at 2.05 Å and O at 2.81 Å beneath it as cut"}, "method": {"name": "r²SCAN on a slab, with HSE06 for the band edges that are marked so", "program": "dft", "known_error": "In our tests on ten faces, ionisation energies were on average 0.4 eV off in HSE06 and 0.8 in r²SCAN, and up to 1.1 and 1.7 too low (MgO), and seven faces' affinities 0.3 and 0.4 eV off on average, and up to 0.9 and 1.2; the surface energy is untested."}, "notes": ["The cut isn't flat, but goes round some atoms.", "The cut breaks 12.0 Nb–O (2.15 to 2.20 Å) and 8.0 Sn–O (2.37 Å) bonds per nm², for the two new faces together.", "The slab is bare and stoichiometric. A learned potential (PET-OMat) chose its cut and starting positions, from which r²SCAN relaxed it, with its middle held. A reconstruction may have been missed.", "The values leave out spin–orbit coupling.", "The remaining notes are on the crystal's structure and ground state.", "The gap in r²SCAN is typically 20 to 30% too narrow, by our tests."], "caution": "Some of these results are doubtful; see the notes after them.", "values": {"surface_energy_J_per_m2": 0.76, "ionisation_energy_eV": 5.75, "electron_affinity_eV": 3.82, "ionisation_energy_hse06_eV": 6.01, "electron_affinity_hse06_eV": 3.51, "gap_at_face_eV": 1.93, "tensile_surface_stress_averaged_over_directions_N_per_m": 0.7, "outer_atoms_move_out_from_slab_middle_A": {"O": -0.65}}, "structure": {"cell": {"a": 17.168, "b": 4.892, "c": 5.586, "beta": 91.39}, "sites": [["Sn", "4e", 0, 0.2273, 0.25], ["Nb", "8f", 0.1699, 0.2407, 0.6749], ["O", "8f", 0.0729, 0.0804, 0.5929], ["O", "8f", 0.1435, 0.4602, 0.9269], ["O", "8f", 0.2191, 0.0609, 0.3508]], "relaxed_in": "r²SCAN", "starting_structure": "a measured one from the Crystallography Open Database", "slab": {"atoms": 90, "thickness_A": 23.5, "surface_cell": {"a": 5.59, "b": 8.93, "gamma": 91.3}}}, "ground_state": {"method": "r²SCAN", "program": "dft", "energy_above_hull_meV_per_atom": 0, "magnetic_order": "none"}, "notes_on_the_results": {"notes": ["Relaxing moves O atoms by up to 2.8 Å, so the values are of a face that has rearranged, and may no longer end as it was cut."]}, "run_times": {"this_property": ["The learned potential PET-OMat, first guess at the structure, which DFT may not use (18 atoms): 13 s on 4 vCPUs (AMD EPYC).", "The learned potential PET-OMat, screening and relaxations of candidate slabs, 3 runs (at most 128 atoms): from 2.2 min (1 face) to 7.3 min (15 faces) on 16 vCPUs (Intel Xeon), summing to 13 min.", "r²SCAN relaxation in a fixed cell, 6 runs (cell with vacuum): from 59 s (36 atoms, 12 k-points, 5 steps) to 10 min (90 atoms, 6 k-points, 7 steps) on 16 vCPUs, summing to 21 min.", "r²SCAN single point, 8 runs (cell with vacuum): from 11 s (36 atoms, 9 k-points) to 81 s (90 atoms, 12 k-points) on 16 vCPUs, summing to 5.1 min.", "r²SCAN single point, 4 runs: from 9 s (18 atoms, 60 k-points) to 16 s (36 atoms, 6 k-points, cell with vacuum) on 4 vCPUs (AMD EPYC), summing to 46 s.", "r²SCAN single point with band energies, 3 runs (cell with vacuum): from 74 s (54 atoms, 15 k-points, bands at 29 k-points) to 6.6 min (90 atoms, 12 k-points, bands at 29 k-points) on 16 vCPUs, summing to 10 min.", "r²SCAN single point with band energies (18 atoms, 36 k-points, bands at 1 k-point): 5 s on 4 vCPUs (AMD EPYC).", "HSE06 single point with band energies (18 atoms, 36 k-points, bands at 3 k-points): 85 s on 16 vCPUs (AMD EPYC).", "HSE06 single point, 3 runs (cell with vacuum): from 4.7 min (36 atoms, 9 k-points) to 22 min (54 atoms, 6 k-points) on 16 vCPUs, summing to 38 min.", "Together these used 24 vCPU-hours.", "These runs were for 3 cuts of its faces together."]}}